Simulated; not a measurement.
{"material": "amorphous In₆₃Sn₃₇ oxide", "family": "amorphous oxide semiconductors", "design": {"base": "In", "second": "Sn", "second_percent": 37, "third": null, "third_percent": 0, "fourth": null, "fourth_percent": 0}, "nominal_atomic_percent": {"In": 23.46, "O": 62.76, "Sn": 13.78}, "method": "One cell of this glass, which learned potentials quenched from the melt and DFT then relaxed. One cell's values scatter about the glass's. Springs kept the hot anions from pairing. So fast a quench leaves more disorder than a real glass has, and the composition may really crystallise or unmix. VASP then calculated the cells in r²SCAN+rVV10 at one k-point, without spin. A cell counts as relaxed if no force is over 0.15 eV/Å. A learned potential proposes how the ions follow a strain or a field, and directions in which it slides are pinned. That can leave one cell's modulus a fifth too high. The moduli are Voigt's averages, an upper bound. Neighbours are counted within 1.32 times the cation's usual distance to its three nearest anions, and their means are over the cations. The mean bond length averages each kind of bond's median. The formation energy is from the elements' crystals and molecules, whose runs had their own cutoff and k-meshes, with no correction. The electrons' responses are plain r²SCAN's. ε∞ is from our DFT code, by perturbation theory on a 3×3×3 mesh, with the cells as VASP had relaxed them. The ions' part of κ is VASP's, with Born charges from a finite field at one k-point. The spectrum is VASP's, of independent electrons on a 3×3×3 mesh, with the empty bands raised by HSE06's shift. Tauc's line is fitted where α is 30,000 to 200,000 per cm, and no gap is given where it ends well below the cells' lowest transitions. The index is at 633 nm, from our DFT code's ε∞, with that spectrum's dispersion.", "check_against_measurements": {"summary": "Against measurements on dense films and bulk glasses of oxides and oxynitrides, this method's mean error, and its root-mean-square error in a change, were: density 1% low and 5% (45 cases); Young's modulus 18% low and 21% (29 cases); index 1% high and 3% (34 cases); dielectric constant κ 3% low and 37% (76 cases); Tauc gap 13% low and 23% (31 cases, and 1 with no value). Over amorphous materials of all sorts, they were 1% high and 2% for 50 bond lengths, and 1% high and 13% for 53 coordination numbers. No formation energy or thermal conductivity was compared. Those cases had ε∞ from VASP's finite field at one k-point, so the index and κ with our DFT code's ε∞ haven't been compared with measurements.", "properties": {"density": {"bar": "met", "least_change_taken_as_resolved": "12%"}, "Young's modulus": {"bar": "missed, with an error in a change of 21% (23% among films), against a bar of 11% and 64% for predicting no change", "least_change_taken_as_resolved": "26%"}, "refractive index": {"bar": "missed, with an error in a change of 4.1% among films, against a bar of 3.5% and 19% for predicting no change", "least_change_taken_as_resolved": "7%"}, "dielectric constant κ": {"bar": "missed, with an error in a change of 37% (45% among films), against a bar of 15% and 90% for predicting no change", "least_change_taken_as_resolved": "57%"}, "mean bond length": {"bar": "missed, with an error in a change of 2.7% among films, against a bar of 2% and 22% for predicting no change", "least_change_taken_as_resolved": "4%"}, "mean coordination number": {"bar": "missed, with an error in a change of 13% (15% among films), against a bar of 10% and 69% for predicting no change", "least_change_taken_as_resolved": "17%"}}}, "atoms_in_the_cell": {"In": 24, "O": 64, "Sn": 14}, "density_g_per_cm3": 6.752, "youngs_modulus_gpa": 120.34, "mean_coordination": 5.711, "mean_bond_length_angstrom": 2.126, "formation_energy_ev_per_atom": -1.762, "static_dielectric_constant": 15.867, "refractive_index": 2.193, "bulk_modulus_gpa": 120.271, "shear_modulus_gpa": 45.131, "electronic_dielectric_constant": 4.478, "hse06_gap_between_levels_at_gamma_ev": 1.998, "failures": [], "structure_from_the_learned_potential": {"cubic_cell_side_angstrom": 11.029, "positions_angstrom": {"In": [[5.95, 2.27, 7.606], [4.5, 0.278, 4.077], [5.604, 8.444, 4.258], [10.107, 7.13, 7.788], [2.443, 5.904, 4.395], [4.227, 0.307, 0.182], [4.149, 10.279, 7.528], [3.883, 2.911, 2.687], [10.552, 7.145, 2.116], [1.82, 6.81, 10.521], [0.222, 9.927, 10.996], [5.011, 7.814, 10.36], [10.914, 4.022, 3.417], [0.69, 4.317, 8.238], [8.477, 8.617, 10.216], [5.193, 4.881, 5.781], [7.1, 10.178, 1.737], [10.335, 1.329, 5.581], [9.631, 1.14, 1.692], [9.494, 1.804, 9.122], [0.302, 10.021, 7.751], [3.773, 4.21, 10.037], [3.196, 8.698, 1.983], [7.827, 5.801, 4.454]], "O": [[3.733, 0.341, 9.29], [6.034, 0.233, 7.949], [10.521, 8.51, 3.707], [1.114, 6.468, 8.356], [8.022, 4.354, 10.591], [2.712, 2.29, 10.729], [2.808, 1.606, 4.378], [10.304, 3.226, 1.505], [6.026, 6.183, 0.303], [4.349, 9.83, 5.461], [2.365, 9.065, 7.934], [8.619, 7.035, 5.941], [4.141, 4.744, 3.702], [1.611, 4.774, 10.648], [0.949, 5.835, 2.895], [2.835, 0.977, 7.103], [3.97, 7.31, 3.373], [9.111, 6.984, 0.599], [2.032, 7.622, 5.543], [3.467, 0.826, 2.055], [3.461, 6.855, 0.884], [1.75, 2.967, 2.368], [9.526, 0.474, 7.605], [4.471, 4.062, 1.041], [5.02, 8.193, 8.078], [6.622, 9.041, 0.002], [6.364, 5.459, 7.623], [8.169, 6.861, 8.836], [7.955, 0.809, 2.821], [6.604, 6.185, 2.787], [10.556, 8.611, 6.386], [3.653, 9.333, 0.086], [7.932, 9.183, 8.147], [5.553, 3.089, 9.623], [8.544, 1.579, 10.893], [1.455, 4.11, 5.027], [0.848, 10.829, 5.859], [0.198, 2.771, 9.639], [8.994, 10.718, 5.28], [6.062, 0.932, 0.734], [0.562, 2.464, 6.945], [7.63, 8.669, 3.274], [9.389, 2.947, 4.507], [7.074, 1.447, 5.852], [10.84, 0.948, 3.527], [6.954, 4.076, 5.006], [9.241, 5.569, 2.931], [0.655, 0.735, 0.985], [7.932, 2.886, 8.2], [0.7, 0.18, 9.366], [4.5, 3.005, 6.295], [9.821, 5.038, 7.887], [2.62, 3.47, 8.255], [6.978, 9.16, 5.837], [9.289, 10.046, 0.749], [10.496, 8.692, 9.341], [5.505, 1.978, 3.583], [5.145, 9.791, 2.684], [2.01, 9.874, 3.27], [6.021, 6.803, 5.461], [7.278, 3.594, 1.937], [3.593, 6.366, 9.351], [1.004, 8.184, 0.856], [3.381, 5.661, 6.403]], "Sn": [[2.478, 2.684, 6.093], [8.858, 8.821, 4.838], [2.153, 1.512, 8.921], [7.683, 10.803, 6.885], [1.615, 0.861, 2.829], [7.943, 4.831, 8.655], [1.008, 9.143, 4.887], [0.98, 3.057, 0.488], [6.838, 7.577, 7.264], [7.426, 2.372, 4.031], [6.862, 2.672, 0.173], [2.942, 7.216, 7.51], [7.823, 5.552, 1.244], [4.787, 5.84, 2.011]]}}, "structure_relaxed_by_dft": {"cubic_cell_side_angstrom": 11.02, "positions_angstrom": {"In": [[5.946, 2.263, 7.598], [4.5, 0.277, 4.085], [5.603, 8.431, 4.253], [10.094, 7.129, 7.787], [2.45, 5.901, 4.388], [4.228, 0.29, 0.185], [4.144, 10.261, 7.529], [3.882, 2.905, 2.665], [10.545, 7.147, 2.119], [1.819, 6.813, 10.518], [0.224, 9.928, 10.989], [5.013, 7.802, 10.347], [10.909, 4.018, 3.422], [0.671, 4.302, 8.146], [8.47, 8.608, 10.209], [5.184, 4.874, 5.779], [7.102, 10.168, 1.736], [10.307, 1.33, 5.567], [9.613, 1.165, 1.682], [9.501, 1.803, 9.118], [0.294, 10.026, 7.743], [3.765, 4.207, 10.035], [3.188, 8.688, 1.983], [7.837, 5.783, 4.462]], "O": [[3.738, 0.343, 9.283], [6.026, 0.223, 7.943], [10.521, 8.519, 3.698], [1.103, 6.438, 8.337], [8.006, 4.355, 10.586], [2.707, 2.291, 10.73], [2.801, 1.595, 4.373], [10.287, 3.251, 1.5], [6.04, 6.186, 0.308], [4.327, 9.807, 5.456], [2.347, 9.055, 7.94], [8.618, 7.027, 5.945], [4.133, 4.733, 3.691], [1.663, 4.789, 10.71], [0.949, 5.839, 2.908], [2.82, 0.958, 7.092], [3.967, 7.305, 3.377], [9.115, 6.974, 0.592], [2.042, 7.619, 5.539], [3.463, 0.813, 2.048], [3.468, 6.836, 0.887], [1.749, 2.97, 2.368], [9.514, 0.462, 7.607], [4.53, 4.037, 1.027], [5.013, 8.187, 8.061], [6.611, 9.035, 11.017], [6.346, 5.452, 7.626], [8.154, 6.853, 8.844], [7.951, 0.8, 2.828], [6.607, 6.169, 2.796], [10.558, 8.597, 6.379], [3.637, 9.311, 0.073], [7.938, 9.167, 8.135], [5.544, 3.086, 9.605], [8.53, 1.593, 10.883], [1.444, 4.12, 5.053], [0.842, 10.834, 5.847], [0.188, 2.824, 9.627], [8.988, 10.704, 5.271], [6.065, 0.919, 0.728], [0.548, 2.446, 6.933], [7.634, 8.643, 3.265], [9.369, 2.965, 4.508], [7.057, 1.436, 5.836], [10.827, 0.989, 3.517], [6.94, 4.07, 5.01], [9.246, 5.57, 2.931], [0.65, 0.745, 0.978], [7.927, 2.877, 8.193], [0.686, 0.209, 9.36], [4.49, 2.993, 6.292], [9.79, 5.034, 7.849], [2.613, 3.466, 8.245], [6.969, 9.154, 5.827], [9.272, 10.039, 0.739], [10.502, 8.684, 9.339], [5.497, 1.973, 3.568], [5.147, 9.783, 2.682], [1.998, 9.871, 3.261], [6.016, 6.793, 5.462], [7.292, 3.579, 1.953], [3.586, 6.369, 9.34], [1.012, 8.189, 0.867], [3.374, 5.65, 6.402]], "Sn": [[2.476, 2.667, 6.083], [8.857, 8.807, 4.834], [2.162, 1.515, 8.919], [7.676, 10.79, 6.88], [1.61, 0.864, 2.822], [7.929, 4.823, 8.65], [1.02, 9.14, 4.888], [0.976, 3.075, 0.485], [6.829, 7.567, 7.257], [7.413, 2.375, 4.019], [6.836, 2.677, 0.183], [2.926, 7.204, 7.506], [7.83, 5.54, 1.253], [4.796, 5.83, 2.01]]}}, "run_times": ["r²SCAN response to a field in our DFT code, 4 runs (102 atoms): 29 to 33 s each on one H100."]}